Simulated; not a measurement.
{"formula": "Mg(NO3)2", "space_group": "Pca2_1", "property": "relaxed structure and formation energy", "method": {"name": "r²SCAN", "program": "dft", "known_error": "On oxides and halides in our tests, it missed measured formation enthalpies by 0.07 eV per atom and volumes by 1% on average. Its competing phases and elements may have used any of our builds. Put on one zero, their energies agreed within 0.13 meV per atom in nine of ten, but about one magnetic run in fifty ended in another state."}, "notes": ["The hull is built from a list of measured and predicted phases of these elements, in the same method. Most of those were relaxed by a learned potential and then loosely by DFT, which in a few left the potential's cell as it was.", "A label such as Mg1 counts that element's sites, in the structure's order.", "The formation energy is relative to hcp Mg, N₂ molecules and O₂ molecules.", "The relaxed crystal is itself among the listed phases, one from the Materials Project.", "The gap in r²SCAN is typically 20 to 30% too narrow, by our tests."], "values": {"formation_energy_eV_per_atom": -0.935, "energy_above_hull_meV_per_atom": 7, "cohesive_energy_eV_per_atom": 4.08, "band_gap_eV": 4.21, "gap_is_direct": true, "least_direct_gap_eV": 4.21, "density_g_per_cm3": 2.36, "volume_Å3_per_atom": 11.62, "magnetic_order": "none", "dimensions_of_bonding": 3, "is_polar": true, "nearest_neighbours_Å": {"N–O": 1.24, "Mg–O": 2.07}, "neighbours": {"Mg1 and Mg2": "6 O at 2.07 to 2.15 Å", "N1, N2, N3 and N4": "3 O at 1.24 to 1.25 Å", "O1, O2, O3, O4, O5, O6, O7, O8, O9, O10, O11 and O12": "1 N at 1.24 to 1.25 Å and 1 Mg at 2.07 to 2.15 Å"}, "lowest_mixture_of_other_formulas": [{"formula": "N2O4", "space_group": "Im-3", "share_of_atoms": 0.667, "formation_energy_eV_per_atom": -0.176, "structure_is_from": "the Materials Project"}, {"formula": "MgO", "space_group": "Fm-3m", "share_of_atoms": 0.222, "formation_energy_eV_per_atom": -2.973, "structure_is_from": "the Materials Project"}, {"formula": "O2", "space_group": "C2/m", "share_of_atoms": 0.111, "formation_energy_eV_per_atom": -0.028, "structure_is_from": "the Materials Project"}], "energy_above_that_mixture_meV_per_atom": -153}, "measured": ["Measured on Mg(NO3)2 (cubic, Pa-3): density 2.3 g/cm³ (approximate).", "Measured on Mg(NO3)2 (cubic, Pa-3): density 2.3 g/cm³ (298 K).", "Measured on Mg(NO3)2 (Pa-3): formation enthalpy -188.72 kcal/mol (298 K).", "Measured on Mg(NO3)2 (Pa-3): formation enthalpy -790.7 kJ/mol (298 K)."], "structure": {"cell": {"a": 7.497, "b": 15.114, "c": 7.383}, "sites": [["Mg", "4a", 0.0121, 0.1201, 0], ["Mg", "4a", 0.0177, 0.6267, 0.0233], ["N", "4a", 0.147, 0.714, 0.686], ["N", "4a", 0.1592, 0.2026, 0.658], ["N", "4a", 0.1631, 0.9475, 0.8532], ["N", "4a", 0.1754, 0.4554, 0.8553], ["O", "4a", 0.0317, 0.9419, 0.7502], ["O", "4a", 0.0488, 0.2631, 0.682], ["O", "4a", 0.0476, 0.7243, 0.8204], ["O", "4a", 0.0538, 0.4537, 0.7405], ["O", "4a", 0.1485, 0.769, 0.5606], ["O", "4a", 0.1445, 0.1319, 0.7432], ["O", "4a", 0.1629, 0.0023, 0.9796], ["O", "4a", 0.1788, 0.5156, 0.9704], ["O", "4a", 0.2058, 0.3973, 0.3553], ["O", "4a", 0.2058, 0.8981, 0.3313], ["O", "4a", 0.2152, 0.2126, 0.0491], ["O", "4a", 0.2452, 0.6474, 0.6783]], "relaxed_in": "r²SCAN", "before_relaxation": {"source": "a calculated one from the Materials Project", "space_group": "Pca2_1", "cell": {"a": 7.535, "b": 15.328, "c": 7.466}, "sites": [["Mg", "4a", 0.0197, 0.1223, 0], ["Mg", "4a", 0.0261, 0.6264, 0.0322], ["N", "4a", 0.1383, 0.7143, 0.6942], ["N", "4a", 0.1598, 0.2065, 0.6582], ["N", "4a", 0.17, 0.9483, 0.8503], ["N", "4a", 0.1767, 0.453, 0.8674], ["O", "4a", 0.0394, 0.9435, 0.7452], ["O", "4a", 0.0415, 0.2631, 0.6868], ["O", "4a", 0.0418, 0.7282, 0.8293], ["O", "4a", 0.0512, 0.4498, 0.7563], ["O", "4a", 0.14, 0.7662, 0.5631], ["O", "4a", 0.1575, 0.1355, 0.7444], ["O", "4a", 0.1722, 0.0047, 0.9737], ["O", "4a", 0.1799, 0.5133, 0.9834], ["O", "4a", 0.2008, 0.3969, 0.3644], ["O", "4a", 0.2009, 0.8963, 0.3335], ["O", "4a", 0.219, 0.2198, 0.0456], ["O", "4a", 0.2351, 0.6466, 0.6911]]}}, "notes_on_the_results": {"notes": ["DFT reaches this structure both by itself and after a learned potential has taken the relaxation's first steps. No distortion of lower symmetry was looked for, except any that an order of spins or orbitals brings, so the crystal may be unstable against one.", "Through its 6 O, each Mg shares corners with 6 N. Through its 3 O, each N shares corners with 3 Mg.", "The crystal lies 7 meV per atom above another structure of this formula, one from the Materials Project in space group Pa-3. That structure has a formation energy of −0.942 eV per atom and 12.0 Å³ per atom, and is listed with 36 atoms in its primitive cell. On its own mesh of k-points, that structure's gap is 4.4 eV in r²SCAN.", "No moments survive from a start with parallel spins.", "The band gap is direct, at Γ. The valence bands are as high at the zone-boundary point k = (0.5, 0.5, 0), to within 0.01 eV. Here k is in the reciprocal axes of the conventional cell."]}, "run_times": {"relaxation_and_ground_state": ["The learned potential PET-MAD, first guess at the structure, which DFT may not use (72 atoms): 31 s on 4 vCPUs (AMD EPYC).", "r²SCAN single point, 3 runs (72 atoms): from 30 s to 40 s (both of those: 18 k-points, spin-polarised) on 16 vCPUs (Intel Xeon), summing to 1.8 min.", "r²SCAN relaxation, 2 runs (72 atoms, 5 steps): 27 s (8 k-points) and 31 s (18 k-points) on 16 vCPUs (Intel Xeon).", "r²SCAN single point with band energies, 2 runs (72 atoms, 18 k-points): 31 s (bands at 8 k-points) and 52 s (bands at 23 k-points) on 16 vCPUs (Intel Xeon).", "Together these used 68 vCPU-minutes."]}}